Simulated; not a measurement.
{"formula": "TlAgMoO5", "space_group": "C2/c", "property": "electric field gradients and quadrupole couplings", "method": {"name": "r²SCAN", "program": "dft", "known_error": "In our tests on 74 crystals, 83 quadrupole couplings of various elements lay typically 10% from the measured ones, and within 25% four times in five, though small ones can be far off."}, "notes": ["The gradients are for atoms at rest. Vzz is the tensor's principal value of largest size. A coupling is the size of eQVzz/h, for the isotope's tabulated quadrupole moment Q (Stone, IAEA, INDC(NDS)-0833, 2021). A site's number counts its element's sites in the structure's order.", "Spin–orbit coupling is left out, which can move the gradients at and beside Tl. In our tests it moved some heavy elements' by next to nothing, and Bi's in Bi₂Se₃ by over half.", "We haven't compared a gradient at Tl with measurement, so the known error doesn't cover it.", "The remaining notes are on the crystal's structure and ground state.", "r²SCAN puts Cu's and Ag's filled d levels too high, so such a compound's gap is typically 0.8 to 1.5 eV too narrow, and can close."], "values": {"sites": {"Tl": {"Vzz_1e21_V_per_m2": -53.8, "asymmetry": 0.22}, "Ag": {"Vzz_1e21_V_per_m2": -11.2, "asymmetry": 0.65}, "Mo": {"Vzz_1e21_V_per_m2": 2.27, "asymmetry": 0.35, "isotope": "95Mo", "quadrupole_coupling_size_MHz": 1.21, "highest_NQR_line_MHz": 0.354}, "O1": {"Vzz_1e21_V_per_m2": -15.0, "asymmetry": 0.79, "Vzz_axis": "at 89° to its shortest bond (to Tl)", "isotope": "17O", "quadrupole_coupling_size_MHz": 9.3, "highest_NQR_line_MHz": 2.54}, "O2": {"Vzz_1e21_V_per_m2": -3.72, "asymmetry": 0.33, "Vzz_axis": "at 80° to its shortest bond (to Mo)", "isotope": "17O", "quadrupole_coupling_size_MHz": 2.3, "highest_NQR_line_MHz": 0.677}, "O3": {"Vzz_1e21_V_per_m2": 2.82, "asymmetry": 0.56, "Vzz_axis": "at 27° to its shortest bond (to Mo)", "isotope": "17O", "quadrupole_coupling_size_MHz": 1.74, "highest_NQR_line_MHz": 0.496}}}, "structure": {"cell": {"a": 6.756, "b": 10.998, "c": 7.38, "beta": 112.06}, "sites": [["Tl", "4a", 0, 0, 0], ["Ag", "4e", 0, 0.2978, 0.25], ["Mo", "4e", 0, 0.708, 0.25], ["O", "4e", 0, 0.08, 0.25], ["O", "8f", 0.1475, 0.1968, 0.6477], ["O", "8f", 0.1717, 0.3845, 0.9368]], "relaxed_in": "r²SCAN", "starting_structure": "a calculated one from the Alexandria database"}, "ground_state": {"method": "r²SCAN", "program": "dft", "energy_above_hull_meV_per_atom": 43, "magnetic_order": "none"}, "notes_on_the_results": {"notes": ["By Löwdin's projections, O1's p orbital along the axis of Vzz holds 1.88 electrons, and the two across it 1.53 each on average; O2's p orbital along the axis of Vzz holds 1.69 electrons, and the two across it 1.59 each on average; O3's p orbital along the axis of Vzz holds 1.52 electrons, and the two across it 1.64 each on average. These counts move charge from anions to cations, so they compare only between sites with like neighbours, and to about 0.03 electron. In our tests such counts followed large changes of a gradient, but not always those of about 10%."]}, "run_times": {"this_property": ["r²SCAN single point with electric field gradients (16 atoms, 180 k-points): 13 s on 16 vCPUs (Intel Xeon).", "r²SCAN single point (16 atoms, 180 k-points): 19 s on 16 vCPUs (Intel Xeon).", "Together these used 8.5 vCPU-minutes."]}}